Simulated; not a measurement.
{"formula": "SrMg7Al5", "space_group": "Imm2", "property": "Bader charges", "method": {"name": "r²SCAN, with Bader's analysis of the density", "program": "our DFT code", "known_error": "In our tests on over 100 crystals, our DFT code's and VASP's mean charges of an element differed by 0.01 e in the median, and by about 0.3 e at most, in perchlorates, where our DFT code's match a calculation with all the electrons."}, "notes": ["Sites are numbered by element in the order of the structure's list, and are given only where an element's atoms differ by 0.05 e or more.", "A Bader charge is not an oxidation state: in a salt it's usually smaller, and in an alloy it also counts how the atoms share the space.", "Our own script averages the atoms' charges, and gives any maximum of the density on a bond between two like atoms of a non-metal or metalloid to those atoms.", "Electrons between the atoms, as in an electride, count as an atom's unless the density has a maximum there."], "caution": "Some of these results are doubtful; see the notes after them.", "values": {"mean_charges_e": {"Sr": 1.24, "Mg": null, "Al": -1.83}, "charges_of_unlike_sites_e": {"Al1": -1.12, "Al2": -2.01}, "mean_basin_volumes_Å3": {"Sr": 21.0, "Mg": 9.8, "Al": 36.1}, "electrons_outside_the_atoms_per_formula_unit": null}, "structure": {"cell": {"a": 5.61, "b": 9.908, "c": 9.991}, "sites": [["Sr", "2a", 0, 0, 0], ["Mg", "2a", 0, 0, 0.3475], ["Mg", "2a", 0, 0, 0.6423], ["Mg", "2b", 0, 0.5, 0.2715], ["Mg", "4d", 0, 0.2877, 0.4955], ["Mg", "4d", 0, 0.3526, 0.9929], ["Al", "2b", 0, 0.5, 0.7169], ["Al", "8e", 0.2498, 0.2545, 0.7448]], "relaxed_in": "r²SCAN", "starting_structure": "a calculated one from the Alexandria database"}, "ground_state": {"method": "r²SCAN", "program": "our DFT code", "energy_above_hull_meV_per_atom": 21, "magnetic_order": "none"}, "notes_on_the_results": {"notes": ["The density has maxima away from the nuclei, whose 0.73 electrons per formula unit belong to no atom.", "Some are so faint that a small change of the density could remove them. Mg has +1.23 e with them and about +1.13 without, so its charge is not settled.", "The basins leave out 3% of the cell, where the density is under 0.001 electrons per bohr³ or belongs to no atom."]}, "run_times": {"this_property": ["Our DFT code, r²SCAN single point with Bader charges (13 atoms, 320 k-points): 15 s on 16 vCPUs (AMD EPYC)."]}}